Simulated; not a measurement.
{"formula": "Mg2Ti", "space_group": "P-3m1", "property": "magnetic moments under pressure", "method": {"name": "r²SCAN, from cells of slightly less and more volume with the shape and atoms relaxed, at 0 K", "program": "dft", "known_error": "In our tests of r²SCAN on three strongly magnetic metals, the net moment's fall with pressure was within 12% of the measured one in two of them, but three times too small in YFe₂, and in 29 crystals whose d ln m/d ln V was 1 or more, another meta-GGA found no magnetic order in half, and typically differed by a factor of two in the rest."}, "caution": "The crystal's structure or ground state is in some doubt; see the notes after the results.", "structure": {"cell": {"a": 3.071, "c": 14.984}, "sites": [["Mg", "2d", "1/3", "2/3", 0.0869], ["Mg", "2d", "1/3", "2/3", 0.739], ["Ti", "2d", "1/3", "2/3", 0.4281]], "relaxed_in": "r²SCAN", "starting_structure": "a calculated one from the Open Quantum Materials Database"}, "values": {"log_moment_slope_with_log_volume": 10.7, "hydrostatic_bulk_modulus_GPa": 56.7}, "ground_state": {"method": "r²SCAN", "program": "dft", "energy_above_hull_meV_per_atom": 55, "magnetic_order": "antiferromagnetic", "kind_of_order_is_decided_in_this_method": false}, "notes_on_the_results": {"notes": ["With 2% less and more volume (steps of 0.02 in ln V), and the shape and atoms relaxed, in the same magnetic order, the pressure changes by +1.18 and −1.09 GPa, which is a bulk modulus of 56.7 GPa. Each 1% of volume changes a by 0.31% and c by 0.38%.", "The integral of the spin density's size, which is 0.17 μB per atom, changes by −22.46% when squeezed and by +20.15% when stretched, so d ln m/d ln V is 10.65.", "The remaining notes are on the crystal's structure and ground state.", "Learned potentials relaxed some other structures of this formula and put them higher, and DFT didn't calculate them, so one may still be lower.", "The magnetic order is undecided, since the lowest states are too close to rank with confidence. Only some starts reach its moments, and DFT often gives such a metal moments that the real one lacks, so this one's may not be real."]}, "run_times": {"this_property": ["r²SCAN relaxation in a fixed cell, 5 runs (6 atoms, 972 k-points, spin-polarised): from 17 s to 46 s (both of those: 2 steps) on 16 vCPUs, summing to 2.6 min."]}}